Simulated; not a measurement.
{"formula": "Sc5TiGa6", "space_group": "C2/m", "property": "Bader charges", "method": {"name": "r²SCAN, with Bader's analysis of the density", "program": "our DFT code", "known_error": "In our tests on over 100 crystals, our DFT code's and VASP's mean charges of an element differed by 0.01 e in the median, and by about 0.3 e at most, in perchlorates, where our DFT code's match a calculation with all the electrons."}, "notes": ["Sites are numbered by element in the order of the structure's list, and are given only where an element's atoms differ by 0.05 e or more.", "A Bader charge is not an oxidation state: in a salt it's usually smaller, and in an alloy it also counts how the atoms share the space.", "Our own script averages the atoms' charges, and gives any maximum of the density on a bond between two like atoms of a non-metal or metalloid to those atoms.", "Electrons between the atoms, as in an electride, count as an atom's unless the density has a maximum there.", "The remaining notes are on the crystal's structure and ground state.", "r²SCAN can give a metal moments that are too large, or that the real one lacks, and can choose the wrong order."], "structure": {"cell": {"a": 14.436, "b": 6.047, "c": 4.986, "beta": 93.65}, "sites": [["Sc", "2a", 0, 0, 0], ["Sc", "4i", 0.1683, 0, 0.6795], ["Sc", "4i", 0.3324, 0, 0.3133], ["Ti", "2b", 0, 0.5, 0], ["Ga", "4h", 0, 0.2604, 0.5], ["Ga", "8j", 0.1604, 0.2562, 0.1824]], "relaxed_in": "r²SCAN", "starting_structure": "a calculated one from the Alexandria database"}, "values": {"mean_charges_e": {"Sc": 1.32, "Ti": 0.96, "Ga": -1.26}, "charges_of_unlike_sites_e": {"Ga1": -1.16, "Ga2": -1.31}, "mean_basin_volumes_Å3": {"Sc": 12.2, "Ti": 13.3, "Ga": 23.8}}, "ground_state": {"method": "r²SCAN", "program": "our DFT code", "energy_above_hull_meV_per_atom": 52, "magnetic_order": "antiferromagnetic"}, "run_times": {"this_property": ["Our DFT code, r²SCAN single point with Bader charges (24 atoms, 192 k-points, spin-polarised): 2.1 min on 16 vCPUs (AMD EPYC)."]}}